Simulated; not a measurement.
{"formula": "Zr9Co7In14", "space_group": "Fm-3m", "property": "shifts of the vibrations at Γ with pressure", "method": {"name": "harmonic modes at Γ, from force constants by displacements in r²SCAN, in cells with 2% less and more volume, with the shape and atoms relaxed, in the same magnetic order", "program": "The DFT code, with our own scripts for the modes and their slopes", "known_error": "In our only test on a metal, Sb, the slope was nearly twice the measured one, while in 14 insulators without moments, half of 62 measured slopes, all under 10 cm⁻¹ per GPa, were met within 0.4."}, "notes": ["A Grüneisen parameter is −d ln ν/d ln V, and a slope is that times the frequency over the bulk modulus, both at zero pressure and 0 K.", "In our tests, two codes' Grüneisen parameters differed by up to 0.15 for lines above 170 cm⁻¹, and mostly by up to 0.4 for those from 90 to 150, and none under 90 was compared. For a line near 90 cm⁻¹ that pressure softens fast, they were −5.9 and −4.4.", "In our tests on 20 non-magnetic metals in r²SCAN, 1.5 times the k-points along each axis changed the highest line's Grüneisen parameter by 3% or less in 18, and by 10 and 14% in the other two.", "The k-points can move a metal's low modes far: in our tests a denser mesh raised one by half in one metal, and made a large imaginary one real in another.", "The remaining notes are on the crystal's structure and ground state.", "r²SCAN puts the magnetic metals Cr, Fe and Co too low in energy beside many of their compounds, so one that has been made can seem unstable, most of all where that element is among its competing phases.", "r²SCAN can give a metal moments that are too large, or that the real one lacks, and can choose the wrong order."], "caution": "Some of these results are doubtful; see the notes after them.", "values": {"highest_mode_slope_cm-1_per_GPa": 2.1, "highest_mode_gruneisen_parameter": 0.97, "least_gruneisen_parameter_of_modes_from_50_cm-1": 0.97, "modes": [{"frequency_cm-1": 53, "symmetry": "T1g", "allowed_in": "neither Raman nor infrared", "gruneisen_parameter": 1.9, "slope_cm-1_per_GPa": 1.0, "kinetic_energy_and_motion": "In 99%"}, {"frequency_cm-1": 69, "symmetry": "Eu", "allowed_in": "neither Raman nor infrared", "gruneisen_parameter": 1.0, "slope_cm-1_per_GPa": 0.7, "kinetic_energy_and_motion": "In 93%"}, {"frequency_cm-1": 72, "symmetry": "T1u", "allowed_in": "infrared", "gruneisen_parameter": 1.5, "slope_cm-1_per_GPa": 1.0, "kinetic_energy_and_motion": "In 56%, Zr 35%"}, {"frequency_cm-1": 79, "symmetry": "T2g", "allowed_in": "Raman", "gruneisen_parameter": 1.2, "slope_cm-1_per_GPa": 0.9, "kinetic_energy_and_motion": "In 69%, Zr 29%"}, {"frequency_cm-1": 83, "symmetry": "T2u", "allowed_in": "neither Raman nor infrared", "gruneisen_parameter": 1.9, "slope_cm-1_per_GPa": 1.5, "kinetic_energy_and_motion": "In 99%"}, {"frequency_cm-1": 85, "symmetry": "T1u", "allowed_in": "infrared", "gruneisen_parameter": 1.5, "slope_cm-1_per_GPa": 1.2, "kinetic_energy_and_motion": "In 73%, Zr 24%"}, {"frequency_cm-1": 94, "symmetry": "T2g", "allowed_in": "Raman", "gruneisen_parameter": 1.6, "slope_cm-1_per_GPa": 1.4, "kinetic_energy_and_motion": "In 97%"}, {"frequency_cm-1": 106, "symmetry": "Eg", "allowed_in": "Raman", "gruneisen_parameter": 1.7, "slope_cm-1_per_GPa": 1.7, "kinetic_energy_and_motion": "In 65%, Co 21%"}, {"frequency_cm-1": 107, "symmetry": "T1u", "allowed_in": "infrared", "gruneisen_parameter": 1.6, "slope_cm-1_per_GPa": 1.7, "kinetic_energy_and_motion": "In 81%"}, {"frequency_cm-1": 115, "symmetry": "T2u", "allowed_in": "neither Raman nor infrared", "gruneisen_parameter": 2.0, "slope_cm-1_per_GPa": 2.1, "kinetic_energy_and_motion": "In 75%, Co 17%"}, {"frequency_cm-1": 120, "symmetry": "A2u", "allowed_in": "neither Raman nor infrared", "gruneisen_parameter": 1.4, "slope_cm-1_per_GPa": 1.6, "kinetic_energy_and_motion": "In 73%, Zr 27%"}, {"frequency_cm-1": 120, "symmetry": "T1g", "allowed_in": "neither Raman nor infrared", "gruneisen_parameter": 1.5, "slope_cm-1_per_GPa": 1.7, "kinetic_energy_and_motion": "In 72%, Co 19%"}, {"frequency_cm-1": 126, "symmetry": "Eu", "allowed_in": "neither Raman nor infrared", "gruneisen_parameter": 2.0, "slope_cm-1_per_GPa": 2.3, "kinetic_energy_and_motion": "Zr 93%"}, {"frequency_cm-1": 129, "symmetry": "T1g", "allowed_in": "neither Raman nor infrared", "gruneisen_parameter": 1.7, "slope_cm-1_per_GPa": 2.0, "kinetic_energy_and_motion": "Zr 87%"}, {"frequency_cm-1": 132, "symmetry": "A2g", "allowed_in": "neither Raman nor infrared", "gruneisen_parameter": 2.3, "slope_cm-1_per_GPa": 2.9, "kinetic_energy_and_motion": "In 100%"}, {"frequency_cm-1": 132, "symmetry": "T1u", "allowed_in": "infrared", "gruneisen_parameter": 2.3, "slope_cm-1_per_GPa": 2.9, "kinetic_energy_and_motion": "Zr 51%, In 42%"}, {"frequency_cm-1": 138, "symmetry": "Eg", "allowed_in": "Raman", "gruneisen_parameter": 1.7, "slope_cm-1_per_GPa": 2.2, "kinetic_energy_and_motion": "In 87%"}, {"frequency_cm-1": 138, "symmetry": "T2g", "allowed_in": "Raman", "gruneisen_parameter": 1.8, "slope_cm-1_per_GPa": 2.4, "kinetic_energy_and_motion": "In 91%"}, {"frequency_cm-1": 143, "symmetry": "T1u", "allowed_in": "infrared", "gruneisen_parameter": 1.5, "slope_cm-1_per_GPa": 2.0, "kinetic_energy_and_motion": "Co 70%, In 21%"}, {"frequency_cm-1": 150, "symmetry": "A2u", "allowed_in": "neither Raman nor infrared", "gruneisen_parameter": 1.8, "slope_cm-1_per_GPa": 2.5, "kinetic_energy_and_motion": "Zr 73%, In 27%"}, {"frequency_cm-1": 151, "symmetry": "A1g", "allowed_in": "Raman", "gruneisen_parameter": 1.8, "slope_cm-1_per_GPa": 2.5, "kinetic_energy_and_motion": "In 97%"}, {"frequency_cm-1": 158, "symmetry": "T2g", "allowed_in": "Raman", "gruneisen_parameter": 2.1, "slope_cm-1_per_GPa": 3.1, "kinetic_energy_and_motion": "Zr 58%, In 33%"}, {"frequency_cm-1": 177, "symmetry": "T1u", "allowed_in": "infrared", "gruneisen_parameter": 1.78, "slope_cm-1_per_GPa": 3.0, "kinetic_energy_and_motion": "Zr 53%, In 38%"}, {"frequency_cm-1": 183, "symmetry": "T2u", "allowed_in": "neither Raman nor infrared", "gruneisen_parameter": 1.16, "slope_cm-1_per_GPa": 2.0, "kinetic_energy_and_motion": "Zr 74%, Co 25%"}, {"frequency_cm-1": 187, "symmetry": "Eg", "allowed_in": "Raman", "gruneisen_parameter": 2.04, "slope_cm-1_per_GPa": 3.6, "kinetic_energy_and_motion": "Co 54%, In 43%"}, {"frequency_cm-1": 190, "symmetry": "T1u", "allowed_in": "infrared", "gruneisen_parameter": 2.03, "slope_cm-1_per_GPa": 3.6, "kinetic_energy_and_motion": "Co 81%, In 16%"}, {"frequency_cm-1": 192, "symmetry": "T2g", "allowed_in": "Raman", "gruneisen_parameter": 1.41, "slope_cm-1_per_GPa": 2.5, "kinetic_energy_and_motion": "Zr 87%"}, {"frequency_cm-1": 194, "symmetry": "A1g", "allowed_in": "Raman", "gruneisen_parameter": 1.97, "slope_cm-1_per_GPa": 3.6, "kinetic_energy_and_motion": "Co 74%, Zr 25%"}, {"frequency_cm-1": 200, "symmetry": "T2u", "allowed_in": "neither Raman nor infrared", "gruneisen_parameter": 2.36, "slope_cm-1_per_GPa": 4.5, "kinetic_energy_and_motion": "Co 57%, In 26%, Zr 18%"}, {"frequency_cm-1": 208, "symmetry": "Eg", "allowed_in": "Raman", "gruneisen_parameter": 2.69, "slope_cm-1_per_GPa": 5.3, "kinetic_energy_and_motion": "Zr 83%"}, {"frequency_cm-1": 209, "symmetry": "T2g", "allowed_in": "Raman", "gruneisen_parameter": 1.68, "slope_cm-1_per_GPa": 3.3, "kinetic_energy_and_motion": "Co 83%, Zr 16%"}, {"frequency_cm-1": 210, "symmetry": "T1g", "allowed_in": "neither Raman nor infrared", "gruneisen_parameter": 2.23, "slope_cm-1_per_GPa": 4.4, "kinetic_energy_and_motion": "Co 71%, In 25%"}, {"frequency_cm-1": 215, "symmetry": "T1u", "allowed_in": "infrared", "gruneisen_parameter": 1.61, "slope_cm-1_per_GPa": 3.3, "kinetic_energy_and_motion": "Zr 52%, Co 39%"}, {"frequency_cm-1": 223, "symmetry": "T1u", "allowed_in": "infrared", "gruneisen_parameter": 1.85, "slope_cm-1_per_GPa": 3.9, "kinetic_energy_and_motion": "Co 58%, Zr 35%"}, {"frequency_cm-1": 234, "symmetry": "A1g", "allowed_in": "Raman", "gruneisen_parameter": 0.97, "slope_cm-1_per_GPa": 2.1, "kinetic_energy_and_motion": "Zr 74%, Co 24%"}], "bulk_modulus_GPa": 106}, "structure": {"cell": {"a": 13.278}, "sites": [["Zr", "4a", 0, 0, 0], ["Zr", "32f", 0.3789, 0.3789, 0.3789], ["Co", "4b", 0.5, 0.5, 0.5], ["Co", "24e", 0.2776, 0, 0], ["In", "8c", 0.25, 0.25, 0.25], ["In", "48h", 0, 0.1707, 0.1707]], "relaxed_in": "r²SCAN", "starting_structure": "a calculated one from the Materials Project"}, "ground_state": {"method": "r²SCAN", "program": "dft", "energy_above_hull_meV_per_atom": 17, "magnetic_order": "ferromagnetic"}, "notes_on_the_results": {"notes": ["If it's really a metal, free electrons largely hide the infrared lines.", "A separate calculation of its harmonic spectrum, by frozen waves, found no imaginary mode at its own wavevectors."]}, "run_times": {"this_property": ["r²SCAN relaxation in a fixed cell, 3 runs (30 atoms, 6×6×6 k-mesh, spin-polarised): from 65 s (3 steps) to 2.2 min (4 steps) on 16 vCPUs (AMD EPYC), summing to 5.0 min.", "r²SCAN finite-difference Γ-point phonons with their ground state, 3 runs (30 atoms, 6×6×6 k-mesh, spin-polarised): 66 to 86 min each on 16 vCPUs, summing to 3.9 h.", "Together these used 63 vCPU-hours."]}}